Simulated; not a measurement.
{"formula": "Rb2Zn2SbAs", "space_group": "P-6m2", "property": "Mössbauer parameters", "of": {"nucleus": "121Sb"}, "method": {"name": "r²SCAN+rVV10", "program": "dft", "known_error": "In our tests its isomer shifts missed 16 measured ones by 0.5 mm/s on average, and its quadrupole couplings missed 83 measured ones of various elements, three of them Sb's, by 10% in the median."}, "notes": ["The parameters are for atoms at rest. Velocities are for the γ ray of 37.13 keV. The coupling is eQVzz, for the ground level's tabulated quadrupole moment Q of −543 mb (Stone, IAEA, INDC(NDS)-0833, 2021).", "The isomer shift is against InSb, from the density at the nucleus by a straight line that is fitted to the measured shifts of 16 sites. In our tests that line put InSb itself at +0.47 mm/s, and not at zero. How well it ranks similar crystals hasn't been tested.", "Spin–orbit coupling is left out, which can move the gradients at and beside Sb. In our tests it moved some heavy elements' by next to nothing, and Bi's in Bi₂Se₃ by over half."], "caution": "The crystal's structure or ground state is in some doubt; see the notes after the results.", "values": {"sites": {"Sb": {"isomer_shift_mm_per_s": 1.49, "quadrupole_coupling_mm_per_s": 2.13, "Vzz_1e21_V_per_m2": -4.86, "asymmetry": 0, "Vzz_axis": "along c"}}}, "structure": {"cell": {"a": 4.39, "c": 10.944}, "sites": [["Rb", "2g", 0, 0, 0.2422], ["Zn", "1c", "1/3", "2/3", 0], ["Zn", "1f", "2/3", "1/3", 0.5], ["Sb", "1d", "1/3", "2/3", 0.5], ["As", "1e", "2/3", "1/3", 0]], "relaxed_in": "r²SCAN+rVV10", "starting_structure": "a calculated one from the Open Quantum Materials Database"}, "ground_state": {"method": "r²SCAN+rVV10", "program": "dft", "energy_above_hull_meV_per_atom": 27, "magnetic_order": "none"}, "notes_on_the_results": {"notes": ["By Löwdin's projections, Sb's valence shell holds 1.76 s and 4.68 p electrons, of which the p orbital along the axis of Vzz holds 1.68 electrons, and the two across it 1.50 each on average. These counts move charge from anions to cations, so they compare only between sites with like neighbours, and to about 0.03 electron. In our tests an imbalance of under 0.2 electron followed the gradient poorly. In a few test crystals an s electron was worth about −19 mm/s of shift, and a p electron +1.", "The remaining notes are on the crystal's structure and ground state.", "The ground state's bands, in r²SCAN+rVV10, touch or overlap only slightly, and that functional can close a real gap."]}, "run_times": {"this_property": ["r²SCAN+rVV10 single point with electric field gradients (6 atoms, 2,888 k-points): 28 s on 16 vCPUs (Intel Xeon).", "r²SCAN+rVV10 single point with electric field gradients (6 atoms, 1,350 k-points): 72 s on 4 vCPUs (Intel Xeon).", "r²SCAN+rVV10 single point (6 atoms, 605 k-points): 48 s on 4 vCPUs (Intel Xeon).", "Together these used 15 vCPU-minutes."]}}